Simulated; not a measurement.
{"formula": "Ca3(PO4)2", "space_group": "R-3m", "property": "point defect", "of": {"defect": "Mg on Ca's site", "site": ["Ca", "3a", 0, 0, 0]}, "method": {"name": "HSE06 supercell at one k-point, with the atoms held where r²SCAN left them after a search in PBEsol, and corrected for its size", "program": "VASP 6.6.1, with our DFT code for the band gap and the permittivities, and pydefect 0.10.1 for the correction"}, "notes": ["VASP then ran HSE06 on six of the defect's structures and on the perfect cell, with the atoms held. Those are the states that were stable in r²SCAN or might become so, and the hybrid hasn't tested any other charge. The valence-band top is the perfect cell's highest level, moved by r²SCAN's step from its k-point to the true top, and the gap of 7.5 eV is HSE06's by our DFT code.", "An electron that might trap itself beside it wasn't sought.", "The remaining notes are on the crystal's structure and ground state.", "The measured crystal that matches it was made under high pressure, and may be only metastable at normal pressure.", "A real form can lie above another if it is made at high pressure or temperature. DFT can also misrank two forms, as r²SCAN puts rutile above anatase, and hcp Co above bcc.", "The gap in r²SCAN is typically 20 to 30% too narrow, by our tests."], "caution": "Some of these results are doubtful; see the notes after them.", "values": {"stable_charges": null, "transition_levels": null}, "structure": {"cell": {"a": 5.245, "c": 18.638}, "sites": [["Ca", "3a", 0, 0, 0], ["Ca", "6c", 0, 0, 0.2032], ["P", "6c", 0, 0, 0.4051], ["O", "6c", 0, 0, 0.3233], ["O", "18h", 0.1602, 0.8398, 0.567]], "relaxed_in": "r²SCAN", "starting_structure": "a measured one from the Crystallography Open Database"}, "ground_state": {"method": "r²SCAN", "program": "our DFT code", "energy_above_hull_meV_per_atom": 15, "magnetic_order": "none"}, "notes_on_the_results": {"notes": ["Charges from +2 to −4 were calculated, in a supercell of 78 atoms whose images lie 10.1 Å apart. There, at one mean-value k-point, away from Γ, VASP relaxed 25 defect structures with PBEsol, and then, with r²SCAN, the best at each charge that the defect held. A relaxation stops, often at its first step in the second functional, once it is predicted to gain under 4 meV more in the first or 8 meV in the second, and that gain is counted. One that runs out of steps may have up to 50 meV left. The size correction (after Kumagai and Oba) uses a static permittivity of 9 to 35 by axis. Of two sites it is on the one that is lowest at a charge of 0, by 0.10 eV in PBEsol. Its other charges were started only there, and on another site its levels may differ.", "Its levels in HSE06 aren't settled, since the study in r²SCAN, with self-interaction taken out, traps a hole on it, and the hybrid binds it less than that study does, and by under 0.6 eV if at all, on a structure from that study.", "Counting from the valence-band top, the study from r²SCAN's energies, in the same gap, has (+1/0) at 0.80 eV; (0/−4) at 6.59 eV. That study's energy at a charge of +1 isn't plain r²SCAN's, whose self-interaction tends to spread a carrier. The trapped hole's energy is taken from its orbital, as calculated in the same structure without that carrier. Not all of that study's levels are settled.", "These further numbers aren't settled. By HSE06's own states, at +1, 0, −1, −2, −3 and −4, (+1/0) lies 0.05 eV above the valence-band top, and (0/−4) lies 0.85 eV below the conduction-band bottom.", "The remaining notes are on the crystal's structure and ground state.", "The crystal lies 15 meV per atom above another structure of this formula, one from the Materials Project in space group R3."], "on_the_method": {"known_error": "This sort of defect wasn't checked systematically, but donors' levels deeper than 0.1 eV were 0.3 eV from measured ones on average, and anion vacancies' 0.5 eV."}}, "run_times": {"this_property": ["Our DFT code, r²SCAN single point (13 atoms, 108 k-points): 6 s on 4 vCPUs (Intel Xeon).", "Our DFT code, HSE06 single point with band energies (13 atoms, 36 k-points, bands at 1 k-point): 14 s on 16 vCPUs (AMD EPYC).", "Our DFT code, r²SCAN single point with band energies (13 atoms, 196 k-points, bands at 4 k-points): 7 s on 4 vCPUs (Intel Xeon).", "Our DFT code, r²SCAN DFPT Γ-point phonons, permittivity and Born charges with their ground state (13 atoms, 108 k-points, further k-points of its own for the field's response): 18 s on 16 vCPUs (AMD EPYC).", "pydefect, finite-size charge corrections, 35 runs: 2 to 5 s each on 4 vCPUs, summing to 81 s.", "Its runs, timed or not, include those on the perfect crystal, and the semilocal search for the defect's structures."]}}